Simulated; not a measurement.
{"formula": "CsRb2YF6", "space_group": "C2/m", "property": "refractive index and optical absorption", "method": {"name": "r²SCAN by independent particles, moved to HSE06's gap, without excitons, local fields, phonons or spin–orbit coupling", "program": "dft", "known_error": "In our tests on 54 crystals with direct gaps over 1.2 eV, it missed the refractive index measured below the gap by 3% on average, while Abbe numbers were about a quarter too high, and absorption near the edge was often only half the measured."}, "notes": ["The onsets rest on HSE06's gap, which is too narrow in such halides, and leave out excitons, which lower a real edge and so take back part of that error. In our tests on five, that gap lay from 1.5 eV under the measured edge of absorption to 0.3 above it.", "The remaining notes are on the crystal's structure and ground state.", "The gap of a halide in r²SCAN is typically 25 to 35% too narrow, by our tests."], "structure": {"cell": {"a": 11.502, "b": 6.742, "c": 6.876, "beta": 122.83}, "sites": [["Cs", "2a", 0, 0, 0], ["Rb", "4i", 0.2444, 0, 0.7196], ["Y", "2d", 0, 0.5, 0.5], ["F", "4i", 0.3018, 0, 0.1681], ["F", "8j", 0.0791, 0.275, 0.3743]], "relaxed_in": "r²SCAN", "starting_structure": "a calculated one from the Alexandria database"}, "values": {"refractive_index_at_long_wavelengths": 1.43, "electronic_permittivity": 2.04, "refractive_index_at_589_nm": 1.44, "birefringence_at_long_wavelengths": 0.003, "birefringence_at_589_nm": 0.003, "abbe_number": 89, "onset_of_direct_absorption_at_1_per_μm_eV": 8.24, "onset_above_band_gap_eV": 0.25, "onset_of_direct_absorption_at_10_per_μm_eV": 9.39, "direct_absorption_at_589_nm_per_μm": 0, "efficiency_of_an_ideal_solar_cell_0.5_μm_thick_by_direct_absorption_percent": 0.0}, "ground_state": {"method": "r²SCAN", "program": "dft", "energy_above_hull_meV_per_atom": 32, "magnetic_order": "none"}, "notes_on_the_results": {"notes": ["Every transition is moved up by 1.24 eV, which makes the least direct gap 8.11 eV, as in HSE06. The band gap in HSE06 is 7.99 eV, and without phonons nothing is absorbed between the two.", "The transition across r²SCAN's least direct gap, at Γ, is weak: its Kane energy 2|p|²/m is 0.69 eV, as a mean over polarisations. The first transition at that point whose mean Kane energy is 1 eV or more lies 0.11 eV higher.", "Some polarisation reaches 1 per μm at 8.15 eV, and at 8.26 eV all of them do, a spread of 0.11 eV. The first polarisation lies at 44° from a and the last at 12° from c, 89° apart.", "Up to 15 eV, the mean ε₂, smoothed by 0.1 eV, has peaks of 2.7 at 11.1 eV and 1.6 at 12.0 eV.", "The remaining notes are on the crystal's structure and ground state.", "The crystal's relaxation began in space group P-1 with 10 atoms in the primitive cell, and ended within 0.03 Å of the higher symmetry of space group C2/m."]}, "run_times": {"this_property": ["HSE06 single point with band energies (10 atoms, 3×3×3 k-mesh, bands at 9 k-points): 17 s on 16 vCPUs (Intel Xeon).", "r²SCAN single point with independent-particle optics (10 atoms, 100 k-points, 94 bands, k·p interpolation between the k-points): 98 s on 4 vCPUs (Intel Xeon).", "r²SCAN single point with independent-particle optics (10 atoms, 100 k-points, 1 k-point for the optics, 36 empty bands): 34 s on 4 vCPUs (Intel Xeon).", "Together these used 13 vCPU-minutes."]}}